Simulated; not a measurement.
{"formula": "Cu2HgSnS4", "space_group": "I-42m", "property": "lattice thermal conductivity", "of": {"temperature_K": 300}, "method": {"name": "the phonons' Boltzmann equation with three-phonon, four-phonon and isotope scattering but none by electrons, and wave-like tunnelling between branches, on forces from r²SCAN", "program": "The DFT code, phono3py 4.13 and FourPhonon 1.3, with our own scripts for the force constants", "known_error": "In our test of r²SCAN near 300 K on 44 crystals that are bonded in three dimensions, it lay typically 13% above single crystals' measured values and 50% above polycrystals', and one in ten was off by a factor of 2. None of those was a metal or a magnet, or held hydrogen."}, "notes": ["The crystal is taken as perfectly ordered, and any mixing of its elements on one kind of site, as in a solid solution, would usually lower the conductivity, and greatly if their masses differ widely.", "The conductivity is a mean over directions, for the perfect lattice as it is at 0 K, whether or not that survives to this temperature.", "The force constants were fitted to the forces in 140 randomly displaced supercells, without the long-range forces of Born charges, which need a gap.", "In r²SCAN the crystal has no gap, or one of under 0.1 eV. Heat that electrons carry, which is most of a good metal's, is left out, and so is their scattering of phonons. In our test, InAs, InSb and black phosphorus, whose calculated gaps are under 0.1 eV, came within 13% of their measured conductivities. Cu, TiC and θ-TaN came within 15% of the lattice's part in published calculations that have that scattering, but W was 4 times as high. Al was about 2 to 3.5 times as high as published even without it. TiN, HfN, TaC and NbC, which were checked for their high values, were 4 to 9 times as high as published lattice parts.", "The strongest bonds set the cubic forces' share, which says little of a loosely held atom.", "The carriers' medians are weighted by the heat that each mode carries, and that of the free path needn't be the product of the other two. These medians follow whichever modes still carry the heat, so more scattering can raise them.", "Branches are counted from the lowest at each wavevector.", "The phonons' mesh has 1,210 wavevectors, and a listed mode's share of the heat is that of all its equivalent wavevectors together. The modes nearest Γ also stand for the longer waves that the mesh misses, so their shares, and those of the lowest frequencies, depend on the mesh. The four-phonon rates are sampled at random, so the lifetime and share of a mode that is scattered mostly that way can be far off.", "Tunnelling between branches is in the conductivity, and is left out of the shares of the heat and of the medians. Tunnelling isn't calculated again for any figure in grains, with one isotope or without four-phonon scattering.", "The grains' walls are taken to scatter every phonon.", "The heat capacity and the diffusivity too are the vibrations' alone.", "The supercells' electrons are smeared by 0.2 eV, which weakens any anomaly that comes from the Fermi surface.", "Wavevectors q are in the reciprocal axes of the conventional cell.", "The values leave out spin–orbit coupling.", "The remaining notes are on the crystal's structure and ground state.", "r²SCAN puts Cu's and Ag's filled d levels too high, so such a compound's gap is typically 0.6 to 1.1 eV too narrow, and can close."], "structure": {"cell": {"a": 5.587, "c": 10.931}, "sites": [["Cu", "4d", 0, 0.5, 0.25], ["Hg", "2a", 0, 0, 0], ["Sn", "2b", 0, 0, 0.5], ["S", "8i", 0.2399, 0.2399, 0.3588]], "relaxed_in": "r²SCAN", "starting_structure": "a calculated one from the Materials Project"}, "values": {"conductivity_W_per_m_K": 1.8, "conductivity_by_axis_W_per_m_K": {"a": 2.0, "b": 2.0, "c": 1.4}, "isotopically_pure_conductivity_W_per_m_K": 1.9, "conductivity_in_100_nm_grains_W_per_m_K": 1.2, "lattice_thermal_diffusivity_mm2_per_s": 1.0, "isochoric_heat_capacity_MJ_per_m3_K": 1.8, "heat_carriers": {"median_free_path_nm": 29, "median_speed_km_per_s": 1.9, "median_lifetime_ps": 17, "percent_of_heat_capacity_that_carries_half_the_heat": 0.57}, "frequency_below_which_heat_is_carried_cm-1": {"50%": 30, "90%": 97}, "percent_of_heat_by_frequency_cm-1": {"0 to 20": 29, "20 to 40": 34, "40 to 60": 7, "60 to 80": 12, "80 to 100": 9, "100 to 120": 3, "over 120": 5}, "percent_of_heat_by_branch": {"1": 23, "2": 25, "3": 16, "4": 5, "5": 5, "6": 5, "7 to 24": 21}, "modes_that_carry_the_most_heat": [{"branch": 2, "at": "q = (1/11, 0, 0)", "equivalent_wavevectors": 4, "frequency_cm-1": 14, "speed_km_per_s": 2.4, "lifetime_ps": 160, "percent_of_heat": 7.6}, {"branch": 3, "at": "q = (1/11, 0, 0)", "equivalent_wavevectors": 4, "frequency_cm-1": 22, "speed_km_per_s": 3.8, "lifetime_ps": 59, "percent_of_heat": 6.7}, {"branch": 1, "at": "q = (1/11, 0, 0)", "equivalent_wavevectors": 4, "frequency_cm-1": 12, "speed_km_per_s": 2.2, "lifetime_ps": 110, "percent_of_heat": 4.1}, {"branch": 1, "at": "q = (1/11, 0, 1/5)", "equivalent_wavevectors": 8, "frequency_cm-1": 13, "speed_km_per_s": 1.5, "lifetime_ps": 110, "percent_of_heat": 3.9}, {"branch": 3, "at": "q = (0, 0, 1/5)", "equivalent_wavevectors": 2, "frequency_cm-1": 24, "speed_km_per_s": 3.6, "lifetime_ps": 60, "percent_of_heat": 3.8}, {"branch": 2, "at": "q = (1/11, 0, 1/5)", "equivalent_wavevectors": 8, "frequency_cm-1": 19, "speed_km_per_s": 2.1, "lifetime_ps": 41, "percent_of_heat": 2.7}, {"branch": 2, "at": "q = (1/11, 1/11, 1/5)", "equivalent_wavevectors": 8, "frequency_cm-1": 18, "speed_km_per_s": 1.6, "lifetime_ps": 65, "percent_of_heat": 2.3}, {"branch": 2, "at": "q = (1/11, 1/11, 0)", "equivalent_wavevectors": 4, "frequency_cm-1": 18, "speed_km_per_s": 2.2, "lifetime_ps": 65, "percent_of_heat": 2.2}], "heat_capacity_weighted_anharmonic_linewidth_percent_of_frequency": 2.9, "cubic_forces_at_classical_thermal_displacements_percent_of_harmonic": 24, "four_phonon_percent_of_heat_carrying_phonons_scattering": 36, "tunnelling_percent_of_conductivity": 7}, "ground_state": {"method": "r²SCAN", "program": "dft", "energy_above_hull_meV_per_atom": 6, "magnetic_order": "none"}, "notes_on_the_results": {"notes": ["The conductivity would be 61% higher without four-phonon scattering, and unchanged in the relaxation-time approximation.", "Our own correction for the longest sound waves, which phono3py's mesh samples poorly, gives 15% of the conductivity.", "A separate calculation of its harmonic spectrum, by frozen waves, found no imaginary mode at its own wavevectors."]}, "run_times": {"this_property": ["Drawing of randomly displaced supercells: 1 s on 4 vCPUs (AMD EPYC).", "r²SCAN single point, 144 runs: from 10 s (24 atoms, 32 k-points) to 98 s (32 atoms, 45 k-points) on 16 vCPUs, summing to 88 min.", "phono3py and FourPhonon, phonon Boltzmann transport with three-phonon scattering and randomly sampled four-phonon processes, after a fit of force constants to given forces (8 atoms, 1,210 three-phonon q-points): 2.7 min on 16 vCPUs (Intel Xeon).", "Together these used 24 vCPU-hours."]}}